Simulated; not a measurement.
{"formula": "W4Mo5Cr", "space_group": "P4/mmm", "property": "electric field gradients and quadrupole couplings", "method": {"name": "r²SCAN", "program": "dft", "known_error": "In our tests on 74 crystals, 83 quadrupole couplings of various elements lay typically 10% from the measured ones, and within 25% four times in five, though small ones can be far off."}, "notes": ["The gradients are for atoms at rest. Vzz is the tensor's principal value of largest size. A coupling is the size of eQVzz/h, for the isotope's tabulated quadrupole moment Q (Stone, IAEA, INDC(NDS)-0833, 2021). A site's number counts its element's sites in the structure's order.", "Spin–orbit coupling is left out, which can move the gradients at and beside W. In our tests it moved some heavy elements' by next to nothing, and Bi's in Bi₂Se₃ by over half.", "We haven't compared a gradient at W1 and W2 with measurement, so the known error doesn't cover it.", "The remaining notes are on the crystal's structure and ground state.", "r²SCAN puts the magnetic metals Cr, Fe and Co too low in energy beside many of their compounds, so one that has been made can seem unstable, most of all where that element is among its competing phases."], "structure": {"cell": {"a": 3.135, "c": 15.633}, "sites": [["W", "2g", 0, 0, 0.1016], ["W", "2g", 0, 0, 0.3047], ["Mo", "1c", 0.5, 0.5, 0], ["Mo", "2h", 0.5, 0.5, 0.2031], ["Mo", "2h", 0.5, 0.5, 0.4058], ["Cr", "1b", 0, 0, 0.5]], "relaxed_in": "r²SCAN", "starting_structure": "a calculated one from the Alexandria database"}, "values": {"sites": {"W1": {"Vzz_1e21_V_per_m2": 1.86, "asymmetry": 0.0}, "W2": {"Vzz_1e21_V_per_m2": 0.78, "asymmetry": 0.0}, "Mo1": {"Vzz_1e21_V_per_m2": 0.67, "asymmetry": 0.0, "isotope": "95Mo", "quadrupole_coupling_size_MHz": 0.355, "highest_NQR_line_MHz": 0.106}, "Mo2": {"Vzz_1e21_V_per_m2": 1.16, "asymmetry": 0.0, "isotope": "95Mo", "quadrupole_coupling_size_MHz": 0.616, "highest_NQR_line_MHz": 0.185}, "Mo3": {"Vzz_1e21_V_per_m2": -0.87, "asymmetry": 0.0, "isotope": "95Mo", "quadrupole_coupling_size_MHz": 0.461, "highest_NQR_line_MHz": 0.138}, "Cr": {"Vzz_1e21_V_per_m2": -1.42, "asymmetry": 0.0, "Vzz_axis": "along c", "isotope": "53Cr", "quadrupole_coupling_size_MHz": 5.15, "highest_NQR_line_MHz": 2.57}}}, "ground_state": {"method": "r²SCAN", "program": "dft", "energy_above_hull_meV_per_atom": 61, "magnetic_order": "none"}, "notes_on_the_results": {"notes": ["By Löwdin's projections, Cr's d orbitals hold 5.14 electrons, and dxy + dx²−y² − (dxz + dyz)/2 − dz² is −0.04, with z along the axis of Vzz. These counts move charge from anions to cations, so they compare only between sites with like neighbours, and to about 0.03 electron. A positive imbalance makes Vzz more positive, but uneven p orbitals, which aren't counted, often outweigh it.", "At W1, W2, Mo1, Mo2 and Mo3, a coarser mesh of k-points may change the gradient by up to a quarter, or by 0.04 × 10²¹ V/m² where it is small."]}, "run_times": {"this_property": ["r²SCAN single point with electric field gradients (10 atoms, 2,646 k-points): 22 s on 16 vCPUs (AMD EPYC).", "r²SCAN single point with electric field gradients (10 atoms, 1,176 k-points): 31 s on 4 vCPUs (AMD EPYC).", "r²SCAN single point (10 atoms, 576 k-points): 27 s on 4 vCPUs (AMD EPYC).", "Together these used 9.7 vCPU-minutes."]}}